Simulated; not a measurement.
{"formula": "LiAu", "space_group": "Pm-3m", "property": "Bader charges", "method": {"name": "r²SCAN, with Bader's analysis of the density", "program": "our DFT code", "known_error": "In our tests on over 100 crystals, our DFT code's and VASP's mean charges of an element differed by 0.01 e in the median, and by about 0.3 e at most, in perchlorates, where our DFT code's match a calculation with all the electrons."}, "notes": ["A Bader charge is not an oxidation state: in a salt it's usually smaller, and in an alloy it also counts how the atoms share the space.", "Our own script averages the atoms' charges, and gives any maximum of the density on a bond between two like atoms of a non-metal or metalloid to those atoms.", "Electrons between the atoms, as in an electride, count as an atom's unless the density has a maximum there.", "The values leave out spin–orbit coupling."], "values": {"mean_charges_e": {"Li": 0.86, "Au": -0.86}, "mean_basin_volumes_Å3": {"Li": 3.1, "Au": 26.5}}, "structure": {"cell": {"a": 3.093}, "sites": [["Li", "1a", 0, 0, 0], ["Au", "1b", 0.5, 0.5, 0.5]], "relaxed_in": "r²SCAN", "starting_structure": "a calculated one from the Materials Project"}, "ground_state": {"method": "r²SCAN", "program": "our DFT code", "energy_above_hull_meV_per_atom": 0, "magnetic_order": "none"}, "run_times": {"this_property": ["Our DFT code, r²SCAN single point with Bader charges (2 atoms, 6,750 k-points): 5 s on 4 vCPUs (Intel Xeon)."]}}